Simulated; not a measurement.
{"material": "amorphous Si₇₄P₂₆ oxide", "family": "silicate glasses and oxynitrides", "design": {"base": "Si", "second": "P", "second_percent": 26, "third": null, "third_percent": 0, "fourth": null, "fourth_percent": 0, "nitrogen": 0}, "nominal_atomic_percent": {"O": 68.05, "P": 8.31, "Si": 23.64}, "method": "One cell of this glass, which learned potentials quenched from the melt and DFT then relaxed. One cell's values scatter about the glass's. Springs kept the hot anions from pairing. So fast a quench leaves more disorder than a real glass has, and the composition may really crystallise or unmix. VASP then calculated the cells in r²SCAN+rVV10 at one k-point, without spin. A cell counts as relaxed if no force is over 0.15 eV/Å. A learned potential proposes how the ions follow a strain or a field, and directions in which it slides are pinned. That can leave one cell's modulus a fifth too high. The moduli are Voigt's averages, an upper bound. Neighbours are counted within 1.32 times the cation's usual distance to its three nearest anions, and their means are over the cations. The mean bond length averages each kind of bond's median. The formation energy is from the elements' crystals and molecules, whose runs had their own cutoff and k-meshes, with no correction. The electrons' responses are plain r²SCAN's. The spectrum is of independent electrons on a finer mesh, with the empty bands raised by HSE06's shift. Tauc's line is fitted where α is 30,000 to 200,000 per cm, and no gap is given where it ends well below the cells' lowest transitions. The index is at 633 nm, from ε∞ in a finite field, with that spectrum's dispersion.", "check_against_measurements": {"summary": "Against measurements on dense films and bulk glasses of oxides and oxynitrides, this method's mean error, and its root-mean-square error in a change, were: density 1% low and 5% (45 cases); Young's modulus 18% low and 21% (29 cases); index 1% high and 3% (34 cases); dielectric constant κ 3% low and 37% (76 cases); Tauc gap 13% low and 23% (31 cases, and 1 with no value). Over amorphous materials of all sorts, they were 1% high and 2% for 50 bond lengths, and 1% high and 13% for 53 coordination numbers. No formation energy or thermal conductivity was compared.", "properties": {"density": {"bar": "met", "least_change_taken_as_resolved": "12%"}, "Young's modulus": {"bar": "missed, with an error in a change of 21% (23% among films), against a bar of 11% and 64% for predicting no change", "least_change_taken_as_resolved": "26%"}, "refractive index": {"bar": "missed, with an error in a change of 4.1% among films, against a bar of 3.5% and 19% for predicting no change", "least_change_taken_as_resolved": "7%"}, "dielectric constant κ": {"bar": "missed, with an error in a change of 37% (45% among films), against a bar of 15% and 90% for predicting no change", "least_change_taken_as_resolved": "57%"}, "Tauc gap": {"bar": "missed, with an error in a change of 23%, against a bar of 9% and 39% for predicting no change", "least_change_taken_as_resolved": "26%"}, "mean bond length": {"bar": "missed, with an error in a change of 2.7% among films, against a bar of 2% and 22% for predicting no change", "least_change_taken_as_resolved": "4%"}, "mean coordination number": {"bar": "missed, with an error in a change of 13% (15% among films), against a bar of 10% and 69% for predicting no change", "least_change_taken_as_resolved": "17%"}}}, "atoms_in_the_cell": {"O": 66, "P": 8, "Si": 23}, "density_g_per_cm3": 2.254, "youngs_modulus_gpa": 53.922, "mean_coordination": 3.968, "mean_bond_length_angstrom": 1.598, "formation_energy_ev_per_atom": -2.761, "bulk_modulus_gpa": 37.434, "shear_modulus_gpa": 21.399, "failures": [], "structure_from_the_learned_potential": {"cubic_cell_side_angstrom": 11.275, "positions_angstrom": {"O": [[7.089, 2.47, 9.254], [9.813, 1.095, 4.364], [3.778, 4.428, 4.586], [3.988, 6.938, 2.77], [5.312, 1.187, 10.663], [5.33, 8.705, 10.728], [3.263, 6.937, 5.298], [4.11, 0.366, 8.435], [3.498, 10.624, 10.777], [3.099, 0.112, 2.649], [5.548, 11.255, 3.844], [4.51, 2.801, 7.784], [6.397, 9.932, 5.952], [4.129, 2.645, 2.853], [3.781, 5.367, 0.717], [2.198, 8.111, 9.292], [10.383, 7.893, 3.974], [7.574, 7.278, 10.342], [7.494, 0.976, 5.389], [9.688, 5.775, 11.067], [2.646, 1.462, 6.752], [7.615, 5.734, 5.572], [1.022, 10.21, 1.573], [5.999, 6.689, 1.07], [10.542, 10.016, 5.475], [5.749, 7.397, 4.638], [7.876, 1.959, 2.909], [0.968, 1.553, 1.74], [8.787, 3.373, 4.945], [9.943, 5.044, 6.552], [5.046, 3.732, 10.454], [0.587, 5.764, 8.256], [6.678, 7.739, 7.062], [2.609, 4.89, 6.895], [0.538, 8.248, 11.219], [0.332, 2.037, 10.554], [5.958, 3.142, 4.641], [9.658, 1.91, 1.006], [5.008, 9.988, 1.66], [8.776, 4.243, 1.779], [7.096, 2.672, 0.558], [11.065, 9.224, 9.026], [1.871, 10.276, 6.937], [4.951, 0.807, 6.196], [8.089, 9.736, 7.865], [10.751, 7.559, 6.569], [0.304, 0.966, 6.303], [10.421, 6.27, 2.173], [1.103, 0.768, 8.613], [2.757, 1.829, 10.144], [0.883, 0.081, 3.929], [9.434, 6.622, 8.603], [1.093, 7.722, 2.501], [7.749, 3.752, 7.302], [8.44, 8.563, 5.59], [3.875, 9.237, 3.987], [1.324, 3.252, 8.58], [2.834, 5.039, 9.574], [2.979, 8.543, 0.854], [5.14, 6.268, 9.887], [5.136, 5.655, 6.548], [7.751, 4.811, 9.555], [11.267, 3.984, 1.023], [0.669, 5.858, 4.192], [5.495, 4.763, 2.779], [9.564, 3.12, 8.997]], "P": [[7.457, 9.069, 6.741], [0.062, 6.834, 3.307], [4.16, 1.473, 7.305], [0.874, 8.545, 9.712], [4.868, 3.58, 3.724], [1.379, 2.031, 9.475], [8.166, 3.491, 8.777], [1.514, 0.396, 7.077]], "Si": [[1.514, 0.209, 2.468], [10.519, 6.234, 7.469], [11.189, 2.374, 0.849], [1.89, 4.818, 8.305], [8.327, 2.694, 1.57], [4.197, 7.663, 4.189], [8.636, 6.155, 9.907], [1.438, 8.69, 1.259], [6.129, 2.576, 10.575], [10.037, 5.052, 1.184], [3.958, 0.671, 10.027], [10.96, 0.195, 4.975], [8.396, 1.906, 4.427], [4.187, 5.091, 10.449], [8.51, 4.486, 6.048], [4.809, 5.898, 1.866], [6.296, 6.588, 5.933], [10.064, 8.495, 5.464], [4.234, 9.444, 0.359], [6.034, 7.248, 10.819], [3.681, 5.443, 5.83], [6.142, 0.139, 5.316], [4.374, 10.488, 3.065]]}}, "structure_relaxed_by_dft": {"cubic_cell_side_angstrom": 11.283, "positions_angstrom": {"O": [[7.107, 2.472, 9.264], [9.791, 1.096, 4.381], [3.801, 4.414, 4.606], [3.983, 6.924, 2.774], [5.312, 1.195, 10.669], [5.337, 8.711, 10.74], [3.257, 6.932, 5.301], [4.116, 0.385, 8.438], [3.496, 10.633, 10.777], [3.09, 0.107, 2.669], [5.556, 11.244, 3.845], [4.539, 2.802, 7.739], [6.413, 9.941, 5.965], [4.161, 2.603, 2.906], [3.78, 5.361, 0.709], [2.251, 8.1, 9.311], [10.396, 7.907, 3.98], [7.576, 7.28, 10.356], [7.476, 0.987, 5.397], [9.709, 5.801, 11.08], [2.642, 1.469, 6.767], [7.613, 5.743, 5.588], [1.036, 10.227, 1.546], [5.99, 6.682, 1.068], [10.544, 10.032, 5.493], [5.742, 7.394, 4.649], [7.877, 1.978, 2.912], [0.973, 1.561, 1.734], [8.793, 3.378, 4.965], [9.952, 5.059, 6.552], [5.051, 3.733, 10.433], [0.582, 5.777, 8.273], [6.685, 7.751, 7.068], [2.6, 4.883, 6.902], [0.565, 8.251, 11.206], [0.333, 2.04, 10.562], [5.994, 3.173, 4.659], [9.667, 1.927, 1.007], [5.005, 10.004, 1.656], [8.788, 4.256, 1.774], [7.101, 2.689, 0.556], [11.1, 9.138, 8.982], [1.877, 10.298, 6.939], [4.922, 0.775, 6.188], [8.097, 9.732, 7.875], [10.758, 7.569, 6.573], [0.31, 0.975, 6.295], [10.432, 6.27, 2.197], [1.09, 0.781, 8.607], [2.749, 1.829, 10.131], [0.847, 0.073, 3.91], [9.428, 6.618, 8.604], [1.075, 7.743, 2.491], [7.764, 3.78, 7.334], [8.446, 8.571, 5.597], [3.877, 9.232, 3.976], [1.319, 3.257, 8.591], [2.828, 5.033, 9.581], [2.99, 8.544, 0.858], [5.14, 6.272, 9.891], [5.126, 5.668, 6.571], [7.769, 4.804, 9.597], [11.281, 3.997, 1.016], [0.688, 5.892, 4.2], [5.483, 4.745, 2.777], [9.578, 3.129, 9.013]], "P": [[7.468, 9.074, 6.746], [0.066, 6.854, 3.313], [4.162, 1.474, 7.295], [0.912, 8.515, 9.698], [4.889, 3.568, 3.743], [1.368, 2.034, 9.477], [8.18, 3.498, 8.801], [1.508, 0.403, 7.078]], "Si": [[1.509, 0.212, 2.463], [10.526, 6.249, 7.475], [11.202, 2.385, 0.848], [1.881, 4.824, 8.312], [8.331, 2.706, 1.569], [4.19, 7.658, 4.19], [8.645, 6.163, 9.921], [1.445, 8.699, 1.248], [6.135, 2.58, 10.58], [10.053, 5.068, 1.187], [3.958, 0.675, 10.034], [10.951, 0.201, 4.974], [8.378, 1.92, 4.437], [4.187, 5.09, 10.447], [8.515, 4.496, 6.063], [4.804, 5.886, 1.866], [6.291, 6.593, 5.951], [10.073, 8.51, 5.471], [4.236, 9.453, 0.353], [6.033, 7.251, 10.825], [3.677, 5.437, 5.841], [6.135, 0.132, 5.322], [4.372, 10.495, 3.064]]}}, "run_times": ["melt and quench on the learned potential PET-MAD-S 1.6 (100 atoms): 3,401 s on 4 vCPUs (Intel Xeon).", "r²SCAN+rVV10 relaxation in VASP, 6 runs (97 to 100 atoms): 239 to 824 s each on 16 vCPUs (AMD EPYC, Intel Xeon).", "r²SCAN response to a field in VASP, 4 runs (97 to 100 atoms): 677 to 2,007 s each on 16 vCPUs (AMD EPYC, Intel Xeon).", "r²SCAN response to a field in VASP (again, by damped steps, as the Born charges had missed their sum rule), 2 runs (97 to 100 atoms): 2,397 to 2,890 s each on 16 vCPUs (AMD EPYC).", "r²SCAN+rVV10 force constants in VASP, 4 runs (97 to 100 atoms): 410 to 667 s each on 16 vCPUs (AMD EPYC, Intel Xeon).", "r²SCAN+rVV10 elastic constants in VASP, 6 runs (97 to 100 atoms): 590 to 1,212 s each on 16 vCPUs (AMD EPYC, Intel Xeon).", "HSE06 levels in VASP, 4 runs (97 to 100 atoms): 112 to 152 s each on 16 vCPUs (AMD EPYC, Intel Xeon).", "r²SCAN optical spectrum in VASP, 4 runs (97 to 100 atoms): 386 to 870 s each on 16 vCPUs (AMD EPYC, Intel Xeon).", "melt and quench on the learned potential PET-MAD-S 1.6 (with VASP's single points, to correct its pressure), 5 runs (97 atoms): 5,869 to 6,828 s each on 4 vCPUs (AMD EPYC)."]}